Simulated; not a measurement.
{"formula": "Mn2VAl", "space_group": "P4/mmm", "property": "magnetic ground state among collinear orders", "method": {"name": "r²SCAN", "program": "dft", "known_error": "On metals of V to Ni other than oxides and halides in our tests, it told rightly whether a magnet has a net moment or is an antiferromagnet in 82 of 96, made strong magnets' net moments 14% too large on average, and gave moments to 13 of 22 that have no magnetic order. Its competing phases and elements may have used any of our builds. Put on one zero, their energies agreed within 0.13 meV per atom in nine of ten, but about one magnetic run in fifty ended in another state."}, "notes": ["The moments are spins alone, and a site's is that within a sphere whose radius is about 0.4 of its atom's shortest bond.", "The polarisation is averaged over about 0.1 eV.", "Moments that are too large can reverse the polarisation's sign, as they do in iron.", "In our tests r²SCAN made most magnetic metals' net moments too large, a few by over half. A weak moment can be several times too large, and even a large one may not be real.", "r²SCAN's large moments on Mn made several metals' volumes over 5% too large in our tests."], "caution": "Some of these results are doubtful; see the notes after them.", "values": {"magnetic_order": "ferrimagnetic", "kind_of_order_is_decided_in_this_method": true, "net_moment_μB_per_formula_unit": 4.0, "magnetisation_T": 0.84, "site_moments_μB": {"Mn": 3.28, "V": -2.1, "Al": -0.08}, "spin_polarisation_at_fermi_level_percent": 81, "list_of_orders": [{"order": "the ground state's order (spins opposed in all of the Mn–V pairs at 2.62 Å, none of the Mn–Mn pairs at 3.01 Å and none at 3.07 Å)", "energy_meV_per_magnetic_atom": 0}, {"order": "spins opposed in 3/4 of the Mn–V pairs at 2.62 Å, half of the Mn–Mn pairs at 3.01 Å and none at 3.07 Å (1.6 μB on V)", "energy_meV_per_magnetic_atom": 243}, {"order": "spins opposed in none of the Mn–Mn pairs at 3.01 Å and all at 3.07 Å (no moment on V)", "energy_meV_per_magnetic_atom": 288}]}, "measured": ["Measured on Mn2VAl (Fm-3m): ordered moment 1.5 μB (for Mn, give or take 0.3, by neutron diffraction).", "Measured on Mn2VAl (Fm-3m): ordered moment 0.9 μB (for V, by neutron diffraction).", "Measured on Mn2VAl (L21, Fm-3m): ordered moment 1.5 μB (for Mn, 298 K, neutron powder diffraction).", "Measured on Mn2VAl (Fm-3m): saturation moment per atom 0.4575 μB (polycrystal, 5 K, SQUID VSM magnetisation).", "Measured on Mn2VAl (L21, Fm-3m): saturation moment per atom 0.485 μB (5 K).", "Measured on Mn2VAl (Heusler): saturation moment per atom 0.485 μB.", "Measured on Mn2VAl (L2_1 Heusler, Fm-3m): saturation moment per atom 0.5 μB.", "Measured on Mn2VAl (L2_1, Fm-3m): saturation moment per atom 0.455 μB."], "structure": {"cell": {"a": 4.256, "c": 3.073}, "sites": [["Mn", "2e", 0, 0.5, 0.5], ["V", "1a", 0, 0, 0], ["Al", "1c", 0.5, 0.5, 0]], "relaxed_in": "r²SCAN", "starting_structure": "a calculated one from the Open Quantum Materials Database"}, "ground_state": {"method": "r²SCAN", "program": "dft", "energy_above_hull_meV_per_atom": 22}, "notes_on_the_results": {"notes": ["By their coarse meshes of k-points, the list's energies can be several meV off.", "The crystal lies 22 meV per atom above another structure of this formula, one from the Materials Project in space group Fm-3m.", "Spins are opposed in all of the Mn–V pairs at 2.62 Å and in none of the Mn–Mn pairs at 3.01 Å.", "This is the lowest state found from eight collinear starts. The list's distances and energies, per Mn or V atom, are from rougher runs with fewer k-points, on the structure relaxed from parallel spins. Some spins of a parallel start turned over by themselves, so there is no relaxed parallel state to compare with. The list leaves out further states, from +347 up."]}}